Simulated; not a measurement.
{"formula": "Ba2PtAu6Bi", "space_group": "C2/m", "property": "electric field gradients and quadrupole couplings", "method": {"name": "r²SCAN", "program": "dft", "known_error": "These runs use's own PAW data, which differ from the ground state's."}, "notes": ["Spin–orbit coupling is left out, which can move the gradients at and beside Pt, Au and Bi. In our tests it moved some heavy elements' by next to nothing, and Bi's in Bi₂Se₃ by over half.", "We haven't compared a gradient at Pt with measurement, so the known error doesn't cover it."], "values": {"sites": {"Ba": {"Vzz_1e21_V_per_m2": 3.66, "asymmetry": 0.63, "isotope": "137Ba", "quadrupole_coupling_size_MHz": 20.9, "highest_NQR_line_MHz": 11.1}, "Pt": {"Vzz_1e21_V_per_m2": -17.6, "asymmetry": 0.33}, "Au1": {"Vzz_1e21_V_per_m2": -24.5, "asymmetry": 0.17, "isotope": "197Au", "quadrupole_coupling_size_MHz": 324, "highest_NQR_line_MHz": 163}, "Au2": {"Vzz_1e21_V_per_m2": -23.2, "asymmetry": 0.25, "isotope": "197Au", "quadrupole_coupling_size_MHz": 307, "highest_NQR_line_MHz": 155}, "Bi": {"Vzz_1e21_V_per_m2": 56.8, "asymmetry": 0.79, "Vzz_axis": "at 38° to its shortest bond (to Au)", "isotope": "209Bi", "quadrupole_coupling_size_MHz": 580, "highest_NQR_line_MHz": 91.5}}}, "structure": {"cell": {"a": 13.58, "b": 5.562, "c": 9.724, "beta": 134.18}, "sites": [["Ba", "4i", 0.2651, 0, 0.7307], ["Pt", "2a", 0, 0, 0], ["Au", "4i", 0.2441, 0, 0.0882], ["Au", "8j", 0.0077, 0.2484, 0.7683], ["Bi", "2d", 0, 0.5, 0.5]], "relaxed_in": "r²SCAN", "starting_structure": "a calculated one from the Alexandria database"}, "ground_state": {"method": "r²SCAN", "program": "dft", "energy_above_hull_meV_per_atom": 107, "magnetic_order": "none"}, "notes_on_the_results": {"notes": ["The gradients are for atoms at rest. Vzz is the tensor's principal value of largest size. A coupling is the size of eQVzz/h, for the isotope's tabulated quadrupole moment Q (Stone, IAEA, INDC(NDS)-0833, 2021, and for Bi arXiv:2503.19488). A site's number counts its element's sites in the structure's order.", "By Löwdin's projections in the DFT code, Bi's p orbital along the axis of Vzz holds 1.08 electrons, and the two across it 1.29 each on average. These counts move charge from anions to cations, so they compare only between sites with like neighbours, and to about 0.03 electron. In our tests such counts followed large changes of a gradient, but not always those of about 10%.", "The gradient at Pt is what is left of large parts that cancel.", "The gradient at Au1 and Au2 is less sure than the known error says. Those of linear gold(I) were 11 to 38% too small, and those of square-planar gold(III) up to 1.9 mm/s off, most of all where the measured one is near zero.", "At Ba, Pt, Au1 and Au2, a coarser mesh of k-points may change the gradient by up to a quarter, or by 0.04 × 10²¹ V/m² where it is small."]}, "run_times": {"this_property": ["r²SCAN single point with electric field gradients (10 atoms, 1,440 k-points): 54 s on 16 vCPUs (Intel Xeon).", "r²SCAN single point with electric field gradients on a coarser k-mesh as a check (10 atoms, 768 k-points): 68 s on 16 vCPUs (Intel Xeon).", "r²SCAN single point (10 atoms, 375 k-points): 34 s on 16 vCPUs (Intel Xeon).", "Together these used 42 vCPU-minutes."]}}